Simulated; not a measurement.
{"formula": "YScAu6", "space_group": "Pmm2", "property": "surface energy and work function", "of": {"face": "(0 1 0)", "terminations": ["half a plane of Au, with ScAu at 1.46 Å beneath it as cut", "half a plane of Au, with YAu at 1.58 Å beneath it as cut"]}, "method": {"name": "r²SCAN on a slab", "program": "dft", "known_error": "In our r²SCAN tests, work functions were 0.2 eV too low on average and up to 0.7 (37 faces of 16 crystals), and five elements' mean surface energies within 21% of measurement; compounds' are untested."}, "notes": ["The surface stress is rough: in our test on one face of a metal, it went from 0.8 to 1.9 N/m with the mesh and the thickness.", "The cut leaves half of one plane on each side, and a face that ends in a whole plane can have very different values.", "The slab's two sides differ, so its energy and stress are their means, and any pair of numbers is in the order of the terminations.", "The slab is bare and stoichiometric. A learned potential (PET-OMat) chose its cut and starting positions, from which r²SCAN relaxed it, with its middle held. A reconstruction may have been missed, and no other thickness was tried.", "The values leave out spin–orbit coupling."], "structure": {"cell": {"a": 4.92, "b": 6.085, "c": 5.051}, "sites": [["Y", "1a", 0, 0, 0], ["Sc", "1d", 0.5, 0.5, 0.3133], ["Au", "1b", 0, 0.5, 0.0024], ["Au", "1c", 0.5, 0, 0.3328], ["Au", "2g", 0, 0.2637, 0.4958], ["Au", "2h", 0.5, 0.2559, 0.8218]], "relaxed_in": "r²SCAN", "starting_structure": "a calculated one from the Open Quantum Materials Database", "slab": {"atoms": 48, "thickness_A": 18.3, "surface_cell": {"a": 4.92, "b": 10.1, "gamma": 90.0}}}, "values": {"mean_surface_energy_J_per_m2": 1.14, "work_function_eV": [4.54, 4.3], "mean_tensile_surface_stress_averaged_over_directions_N_per_m": 0.9, "outer_atoms_move_out_from_slab_middle_A": [{"Au": -0.19}, {"Au": {"least": -0.27, "greatest": -0.12}}]}, "ground_state": {"method": "r²SCAN", "program": "dft", "energy_above_hull_meV_per_atom": 13, "magnetic_order": "none"}, "notes_on_the_results": {"notes": ["The cut breaks 24.1 Au–Au (2.88 to 3.21 Å), 12.1 Sc–Au (2.89 to 3.04 Å) and 12.1 Y–Au (2.97 to 3.05 Å) bonds per nm², for the two new faces together.", "Another cut of this face gives 1.2 J/m², as the mean of its two sides.", "Another cut of this face gives 1.15 J/m²."]}, "run_times": {"this_property": ["The learned potential PET-OMat, first guess at the structure, which DFT may not use (8 atoms): 12 s on 4 vCPUs (AMD EPYC).", "The learned potential PET-OMat, screening and relaxations of candidate slabs, 3 runs (at most 112 atoms): from 30 s (1 face) to 2.5 min (13 faces) on 16 vCPUs, summing to 3.7 min.", "r²SCAN relaxation in a fixed cell, 5 runs (cell with vacuum): from 58 s (24 atoms, 48 k-points, 4 steps) to 4.4 min (48 atoms, 32 k-points, 6 steps) on 16 vCPUs (Intel Xeon), summing to 12 min.", "r²SCAN single point, 9 runs: from 13 s (8 atoms, 11×11×11 k-mesh) to 3.1 min (48 atoms, 66 k-points, cell with vacuum) on 16 vCPUs, summing to 9.3 min.", "Together these used 6.8 vCPU-hours.", "These runs were for 5 cuts of its faces together."]}}